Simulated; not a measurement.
{"formula": "CoPtF6", "space_group": "R-3", "property": "electronic permittivity and Born charges", "method": {"name": "HSE06 perturbation theory, with the ions held, on the structure from r²SCAN+U (U = 2.3 eV on Co), in its magnetic order", "program": "dft", "known_error": "In our tests of HSE06 on 15 magnetic insulators, beside four in which it gave no value or didn't finish, the electronic permittivity was typically 6% from the measured one, and no crystal's mean error was much over 10%, except in two compounds of Eu, whose values were 20 and 51% too high."}, "notes": ["The indices and the reflectance, at normal incidence, hold well below the gap and above the vibrations, and the polarisability is by Clausius and Mossotti's relation. A single permittivity is a mean over directions, and the single index and the reflectance follow from the mean electronic permittivity. The principal indices are listed lowest first, and the birefringence is their spread.", "Tensors have x along a and y in the plane of a and b, and a Born tensor is that of the atom at its site's listed position, with a row for each direction of the field.", "The structure's stability wasn't tested in HSE06.", "The values leave out spin–orbit coupling.", "The remaining notes are on the crystal's structure and ground state.", "In our tests on five chlorides and bromides, the gap in r²SCAN with a U was up to 1.5 eV too narrow. We have tested no fluoride, whose gap may be several eV too narrow.", "r²SCAN+U can choose the wrong magnetic order, or give one to a crystal that really has none."], "structure": {"cell": {"a": 4.997, "c": 13.691}, "sites": [["Co", "3a", 0, 0, 0], ["Pt", "3b", 0, 0, 0.5], ["F", "18f", 0.0087, 0.3542, 0.2487]], "relaxed_in": "r²SCAN+U (U = 2.3 eV on Co)", "starting_structure": "a measured one from the Crystallography Open Database"}, "values": {"electronic_permittivity": 2.96, "refractive_index": 1.72, "principal_refractive_indices": [1.707, 1.707, 1.749], "birefringence": 0.043, "reflectance_below_the_gap": 0.07, "electronic_polarisability_Å3_per_formula_unit": 9.31, "electronic_permittivity_tensor": [[2.91, 0, 0], [0, 2.91, 0], [0, 0, 3.06]], "born_charges_e": [{"site": "Co", "mean": 2.49, "tensor": [[2.33, -0.48, 0], [0.48, 2.33, 0], [0, 0, 2.82]]}, {"site": "Pt", "mean": 3.36, "tensor": [[3.32, 0.32, 0], [-0.32, 3.32, 0], [0, 0, 3.44]]}, {"site": "F", "mean": -0.98, "tensor": [[-1.0, -0.44, 0.61], [-0.49, -0.89, 0.53], [0.6, 0.5, -1.04]]}]}, "ground_state": {"method": "r²SCAN+U", "program": "dft", "energy_above_hull_meV_per_atom": 0, "magnetic_order": "ferromagnetic"}, "run_times": {"this_property": ["HSE06 single point (8 atoms, 50 k-points, spin-polarised): 44 s on 16 vCPUs (AMD EPYC).", "HSE06 DFPT permittivity and Born charges with their ground state (8 atoms, 50 k-points, 72-point k-mesh for the field's response in a reduced basis, 3×3×3 k-mesh for the exact exchange in that response, spin-polarised): 14 min on 32 vCPUs (AMD EPYC).", "Together these used 7.4 vCPU-hours."]}}